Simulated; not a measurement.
{"formula": "ScMgCu2", "space_group": "Fm-3m", "property": "Bader charges", "method": {"name": "r²SCAN, with Bader's analysis of the density", "program": "our DFT code", "known_error": "In our tests on over 100 crystals, our DFT code's and VASP's mean charges of an element differed by 0.01 e in the median, and by about 0.3 e at most, in perchlorates, where our DFT code's match a calculation with all the electrons."}, "notes": ["A Bader charge is not an oxidation state: in a salt it's usually smaller, and in an alloy it also counts how the atoms share the space.", "Our own script averages the atoms' charges, and gives any maximum of the density on a bond between two like atoms of a non-metal or metalloid to those atoms.", "Electrons between the atoms, as in an electride, count as an atom's unless the density has a maximum there."], "structure": {"cell": {"a": 6.348}, "sites": [["Sc", "4a", 0, 0, 0], ["Mg", "4b", 0.5, 0.5, 0.5], ["Cu", "8c", 0.25, 0.25, 0.25]], "relaxed_in": "r²SCAN", "starting_structure": "a calculated one from the Open Quantum Materials Database"}, "values": {"mean_charges_e": {"Sc": 1.5, "Mg": 1.54, "Cu": -1.52}, "mean_basin_volumes_Å3": {"Sc": 11.4, "Mg": 5.9, "Cu": 23.3}}, "ground_state": {"method": "r²SCAN", "program": "our DFT code", "energy_above_hull_meV_per_atom": 10, "magnetic_order": "none"}, "repeats": [{"of": "Bader's analysis", "report": ["The program critic2 divided VASP's r²SCAN density of our DFT code's structure among the atoms by Bader's method.", "Bader charges, in e, as each element's mean: Sc +1.48, Mg +1.49 and Cu −1.48."]}], "run_times": {"this_property": ["Our DFT code, r²SCAN single point with Bader charges (4 atoms, 15×15×15 k-mesh): 9 s on 4 vCPUs (AMD EPYC)."]}}